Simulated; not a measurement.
{"formula": "NdTe2", "space_group": "P4/nmm", "property": "relaxed structure and ground state", "method": {"name": "vdW-DF3-opt2", "program": "VASP 6.6.1", "in_general": "The crystal is relaxed with density functional theory in VASP, a plane-wave PAW code, using vdW-DF3-opt2, a nonlocal van der Waals functional, with spin. DFT starts from a learned potential's guess (PET-MAD or PET-OMat) where that lies near the starting structure, and from the starting structure too where the guess goes far. A few collinear magnetic orders are tried wherever a moment survives, and the relaxation keeps the starting symmetry unless such an order lowers it. All this is at 0 K, for perfectly ordered crystals, without zero-point energy, spin–orbit coupling or a Hubbard U. VASP gives the energies, forces and stresses, and our own optimiser moves the atoms and the cell, with the stress corrected for the finite cutoff.", "caveats": ["Holding 4f in the core can leave false steps in formation energy against La and Lu, which keep it in the valence. We haven't measured them in vdW-DF3-opt2. A frozen 4f shell overstates the lanthanides' contraction. In our r²SCAN tests against measured cells, insulators' volumes were typically 2% too large with Pr or Nd and 1 to 2% too small with Dy to Tm, against 0.5% too large with Y, La or Lu.", "Our PAW files hold the 4f electrons of Nd in the core, as those of a trivalent ion, so its 4f moments and levels are left out unless a method treats that shell by name."]}, "notes": ["Nd is calculated as trivalent, with its 4f electrons held in the core, so their moment and levels are left out.", "Holding 4f in the core can leave false steps in formation energy against La and Lu, which keep it in the valence. We haven't measured them in vdW-DF3-opt2. A frozen 4f shell overstates the lanthanides' contraction. In our r²SCAN tests against measured cells, insulators' volumes were typically 2% too large with Pr or Nd and 1 to 2% too small with Dy to Tm, against 0.5% too large with Y, La or Lu."], "structure": {"origin_choice": 2, "cell": {"a": 4.469, "c": 9.111}, "sites": [["Nd", "2c", 0.25, 0.25, 0.2723], ["Te", "2a", 0.75, 0.25, 0], ["Te", "2c", 0.25, 0.25, 0.6302]], "relaxed_in": "vdW-DF3-opt2", "starting_structure": "a calculated one from the Materials Project", "before_relaxation": {"space_group": "P4/nmm", "origin_choice": 2, "cell": {"a": 4.514, "c": 9.171}, "sites": [["Nd", "2c", 0.25, 0.25, 0.2721], ["Te", "2a", 0.75, 0.25, 0], ["Te", "2c", 0.25, 0.25, 0.6297]]}}, "values": {"volume_Å3_per_atom": 30.33, "density_g_per_cm3": 7.29, "formation_energy_eV_per_atom": -1.303, "band_gap_eV": 0.0, "magnetic_order_without_4f_moments": "none"}, "notes_on_the_results": {"notes": ["Relaxed NdTe₂: space group P4/nmm, 6 atoms in the primitive cell, 30.33 Å³ per atom, 7.29 g/cm³", "Neighbours: Nd has 9 Te (1 at 3.26, 4 at 3.28 and 4 at 3.34 Å). Te1 has 4 Te at 3.16 Å and 4 Nd at 3.34 Å. Te2 has 5 Nd (1 at 3.26 and 4 at 3.28 Å).", "Formation energy: −1.303 eV per atom, from double hcp Nd (space group P6_3/mmc) and trigonal Te (space group P3_121).", "Magnetism: no moments. No lower state came from starting with parallel spins. Nd's 4f moment is left out, since its 4f electrons are held in the core.", "Band gap (vdW-DF3-opt2): none, so it is a metal. The density of states at the Fermi level, averaged over about 0.1 eV, is 0.20 per eV per atom."]}, "run_times": {"this_calculation": ["The learned potential PET-OMat, first guess at the structure, which DFT may not use (6 atoms): 10 s on 4 vCPUs (AMD EPYC).", "VASP, vdW-DF3-opt2 single point, 4 runs (6 atoms): from 18 s (32 k-points, spin-polarised, light settings) to 40 s (294 k-points) on 16 vCPUs, summing to 1.9 min.", "The learned potential PET-OMat, finite-difference Hessian to precondition DFT's relaxation, 2 runs (6 atoms): 8 to 9 s each on 4 vCPUs (Intel Xeon).", "VASP, vdW-DF3-opt2 relaxation, 2 runs (6 atoms): 80 s (100 k-points, 4 steps) and 1.7 min (294 k-points, 3 steps) on 16 vCPUs.", "VASP, vdW-DF3-opt2 single point with band energies (6 atoms, 294 k-points, bands at 72 k-points): 56 s on 16 vCPUs (AMD EPYC).", "Together these used 95 vCPU-minutes."]}}